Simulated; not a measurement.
{"formula": "Bi3S4", "space_group": "C2/m", "property": "relaxed structure and formation energy", "method": {"name": "r²SCAN+rVV10", "program": "dft"}, "notes": ["A learned potential took the relaxation's first steps, and DFT finished it. No distortion of lower symmetry was looked for, except any that an order of spins or orbitals brings, so the crystal may be unstable against one.", "The values with spin–orbit coupling rest on a further run, with no atom moved. All the others leave it out. In our tests on four compounds of Pb, formation energies lay 0.12 eV per atom below measured enthalpies on average without the coupling, and 0.03 below with it.", "The hull is built from a list of measured and predicted phases of these elements, in the same method. Most of those were relaxed by a learned potential and then loosely by DFT, which in a few left the potential's cell as it was.", "Without spin–orbit coupling, which lowers free atoms of Tl, Pb, Bi and Po, the cohesive energy is too high.", "The states at the Fermi level are averaged over about 0.1 eV.", "A label such as Bi1 counts that element's sites, in the structure's order.", "The formation energy is relative to rhombohedral Bi and orthorhombic S₈."], "values": {"formation_energy_eV_per_atom": -0.291, "energy_above_hull_meV_per_atom": 141, "cohesive_energy_eV_per_atom": 3.14, "band_gap_eV": 0.0, "states_at_fermi_level_per_eV_per_atom": 0.29, "unenhanced_sommerfeld_coefficient_mJ_per_K2_per_mol_of_atoms": 0.69, "density_g_per_cm3": 6.47, "volume_Å3_per_atom": 27.68, "magnetic_order": "none", "formation_energy_with_spin_orbit_eV_per_atom": -0.203, "band_gap_with_spin_orbit_eV": 0.0, "states_at_fermi_level_with_spin_orbit_per_eV_per_atom": 0.42, "dimensions_of_bonding": 3, "is_polar": false, "nearest_neighbours_Å": {"Bi–S": 2.74}, "neighbours": {"Bi1": "6 S (4 at 2.80 and 2 at 3.04 Å) [BiS₆ octahedron, angles 83 to 97°]", "Bi2": "6 S at 2.74 to 3.07 Å [BiS₆ octahedron, uneven bonds, angles 80 to 102°]", "S1": "4 Bi (2 at 2.74, 1 at 2.86 and 1 at 3.04 Å)", "S2": "5 Bi (2 at 2.80, 1 at 2.83 and 2 at 3.07 Å)"}, "shortest_distances_of_other_pairs_Å": {"Bi–Bi": 3.76}, "lowest_mixture_of_other_formulas": [{"formula": "Bi2S3", "space_group": "Pnma", "share_of_atoms": 0.952, "formation_energy_eV_per_atom": -0.454, "structure_is_from": "the Materials Project"}, {"formula": "Bi", "share_of_atoms": 0.048}], "energy_above_that_mixture_meV_per_atom": 141}, "structure": {"cell": {"a": 14.834, "b": 3.961, "c": 7.173, "beta": 113.12}, "sites": [["Bi", "2a", 0, 0, 0], ["Bi", "4i", 0.2736, 0, 0.2846], ["S", "4i", 0.1274, 0, 0.4507], ["S", "4i", 0.3691, 0, 0.0125]], "relaxed_in": "r²SCAN+rVV10", "before_relaxation": {"source": "a calculated one from the Alexandria database", "space_group": "C2/m", "cell": {"a": 15.018, "b": 4.031, "c": 7.263, "beta": 113.66}, "sites": [["Bi", "2a", 0, 0, 0], ["Bi", "4i", 0.2702, 0, 0.2829], ["S", "4i", 0.131, 0, 0.4497], ["S", "4i", 0.3686, 0, 0.0074]]}}, "notes_on_the_results": {"notes": ["Through its 6 S, Bi1 shares faces with 2 Bi, edges with 2 Bi, and corners with 12 Bi (Bi–S–Bi 124 to 137°). Through its 6 S, Bi2 shares a face with 1 Bi, edges with 6 Bi, and corners with 6 Bi (Bi–S–Bi 124 to 137°).", "Another structure of this formula, one built by analogy with a form of Bi₃Se₄, in space group R-3m, lies 28 meV per atom below the crystal. That structure has a formation energy of −0.318 eV per atom and 26.2 Å³ per atom, and is listed with 7 atoms in its primitive cell. On its own mesh of k-points, that structure's gap is zero in r²SCAN+rVV10.", "No lower state came from starting with parallel or opposed spins."], "on_the_method": {"known_error": "On compounds with a large volume per atom in our tests, it missed measured formation enthalpies by 0.06 eV per atom and volumes by 1.7% on average. Its competing phases and elements may have used any of our builds. Put on one zero, their energies agreed within 0.13 meV per atom in nine of ten, but about one magnetic run in fifty ended in another state."}}, "run_times": {"relaxation_and_ground_state": ["The learned potential PET-MAD, first guess at the structure, which DFT may not use (7 atoms): 11 s on 4 vCPUs (AMD EPYC).", "r²SCAN+rVV10 single point, 5 runs (7 atoms): from 8 s (200 k-points, light settings) to 11 s (240 k-points, light settings) on 4 vCPUs (AMD EPYC), summing to 49 s.", "r²SCAN+rVV10 single point, 6 runs (spin-polarised, light settings): from 6 s (7 atoms, 200 k-points) to 10 s (14 atoms, 120 k-points) on 16 vCPUs (AMD EPYC), summing to 49 s.", "r²SCAN+rVV10 relaxation, 4 runs (7 atoms): from 11 s (192 k-points, 6 steps) to 27 s (192 k-points, spin-polarised, 12 steps) on 16 vCPUs (AMD EPYC), summing to 86 s.", "r²SCAN+rVV10 single point with band energies (7 atoms, 240 k-points, bands at 314 k-points): 9 s on 16 vCPUs (AMD EPYC).", "r²SCAN+rVV10 single point with density of states (7 atoms, 108 k-points, 864-point k-mesh for the density of states): 8 s on 16 vCPUs (AMD EPYC).", "r²SCAN+rVV10+SOC single point with density of states (7 atoms, 108 k-points, 864-point k-mesh for the density of states): 27 s on 16 vCPUs (AMD EPYC).", "Together these used 52 vCPU-minutes."]}}